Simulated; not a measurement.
{"series": "Si on As in GaAlAs₂", "what_changes": "the dopant's concentration, and with it the shape of its ordered array", "about": "These values are gathered from the members' own records, and the series may have further members that aren't given here. A pair of members is compared in the methods that have both. The methods disagree on it if two put it in opposite orders, each by more than any stated margin, and it's otherwise too close to tell if one is within that margin. Signs are counted likewise. A percentage is null where the mean size is within the margin. Agreement between methods doesn't show that they're right.", "quantities": [{"quantity": "free electrons for each dopant, with holes negative", "methods_and_checks": ["Plane-wave PAW calculations in VASP 6.6.1 (our patched build) of ordered supercells with the undoped lattice, on r²SCAN's structures (with rVV10 in a layered host), with no spin–orbit coupling. Our own script unfolds their bands onto the host's."], "members": [{"member": "1.56% of the As sites (3.4×10²⁰ cm⁻³)", "r²SCAN": -1.0, "TASK": -1.0, "LAK": -1.0}, {"member": "3.12% of the As sites (6.8×10²⁰ cm⁻³)", "HSE06": -1.0, "r²SCAN": -1.0, "TASK": -1.0, "LAK": -1.0}, {"member": "6.25% of the As sites (1.4×10²¹ cm⁻³)", "HSE06": -1.0, "r²SCAN": -1.0, "TASK": -1.0, "LAK": -1.0}], "agreement": {"margin": 0.15, "all methods": {"on_each_member's_sign": {"agree": 3, "disagree": 0}, "on_each_pair's_order": {"agree": 0, "disagree": 0, "too_close_to_tell": 3}}, "TASK against r²SCAN": {"on_each_member's_sign": {"agree": 3, "disagree": 0}, "on_each_pair's_order": {"agree": 0, "disagree": 0, "too_close_to_tell": 3}, "mean_difference": 0.0, "mean_absolute_difference_as_percent_of_the_mean_size": 0.0, "mean_absolute_difference_in_changes_between_members_as_percent_of_their_mean_size": null}, "LAK against r²SCAN": {"on_each_member's_sign": {"agree": 3, "disagree": 0}, "on_each_pair's_order": {"agree": 0, "disagree": 0, "too_close_to_tell": 3}, "mean_difference": 0.0, "mean_absolute_difference_as_percent_of_the_mean_size": 0.0, "mean_absolute_difference_in_changes_between_members_as_percent_of_their_mean_size": null}, "HSE06 against r²SCAN": {"on_each_member's_sign": {"agree": 2, "disagree": 0}, "on_each_pair's_order": {"agree": 0, "disagree": 0, "too_close_to_tell": 1}, "mean_difference": 0.0, "mean_absolute_difference_as_percent_of_the_mean_size": 0.0, "mean_absolute_difference_in_changes_between_members_as_percent_of_their_mean_size": null}}}, {"quantity": "the change in the gap between the host's band edges, at the undoped lattice, in eV", "methods_and_checks": ["Plane-wave PAW calculations in VASP 6.6.1 (our patched build) of ordered supercells with the undoped lattice, on r²SCAN's structures (with rVV10 in a layered host), with no spin–orbit coupling. Our own script unfolds their bands onto the host's. None of these functionals has the carriers' dynamical screening, which narrows a real doped crystal's gap, and only the hybrid has part of their exchange. The gap's narrowing by carriers missed our check: for Si in β-Ga₂O₃ and Zn in GaAs, HSE06 gave only about 12% of that inferred from measurements, and the meta-GGAs about 5%. For 11 isovalent dopants in tetrahedral hosts and In₂O₃, HSE06's change of gap, with the lattice free, always had the measured sign, and a median error of 0.02 eV, or 18% (15 to 34% in the meta-GGAs). It missed our check on the differences between one host's dopants. The array's shape matters. For 147 dopants in two shapes of cell, scaled to one concentration, r²SCAN's change of gap differed by a median of 0.012 eV (28% of it), and for one in ten by over 0.04 eV, or more than its own size. The edges are the host's own, at Γ and at R, and each is the mean of any states that the dopant splits, at one k-point of the cell. Its own states, a split-off one or another valley may lie further into the gap."], "members": [{"member": "1.56% of the As sites (3.4×10²⁰ cm⁻³)", "r²SCAN": -0.056, "TASK": -0.063, "LAK": -0.06}, {"member": "3.12% of the As sites (6.8×10²⁰ cm⁻³)", "HSE06": -0.094, "r²SCAN": -0.062, "TASK": -0.073, "LAK": -0.069}, {"member": "6.25% of the As sites (1.4×10²¹ cm⁻³)", "HSE06": -0.113, "r²SCAN": -0.088, "TASK": -0.103, "LAK": -0.097}], "agreement": {"margin": 0.01, "all methods": {"on_each_member's_sign": {"agree": 3, "disagree": 0}, "on_each_pair's_order": {"agree": 2, "disagree": 0, "too_close_to_tell": 1}}, "TASK against r²SCAN": {"on_each_member's_sign": {"agree": 3, "disagree": 0}, "on_each_pair's_order": {"agree": 2, "disagree": 0, "too_close_to_tell": 1}, "mean_difference": -0.011, "mean_absolute_difference_as_percent_of_the_mean_size": 16.0, "mean_absolute_difference_in_changes_between_members_as_percent_of_their_mean_size": 25.0}, "LAK against r²SCAN": {"on_each_member's_sign": {"agree": 3, "disagree": 0}, "on_each_pair's_order": {"agree": 2, "disagree": 0, "too_close_to_tell": 1}, "mean_difference": -0.00667, "mean_absolute_difference_as_percent_of_the_mean_size": 9.7, "mean_absolute_difference_in_changes_between_members_as_percent_of_their_mean_size": 15.6}, "HSE06 against r²SCAN": {"on_each_member's_sign": {"agree": 2, "disagree": 0}, "on_each_pair's_order": {"agree": 1, "disagree": 0}, "mean_difference": -0.0285, "mean_absolute_difference_as_percent_of_the_mean_size": 38.0, "mean_absolute_difference_in_changes_between_members_as_percent_of_their_mean_size": 26.9}}}, {"quantity": "the change in the gap once the lattice is free, in eV", "methods_and_checks": ["Plane-wave PAW calculations in VASP 6.6.1 (our patched build) of ordered supercells with the undoped lattice, on r²SCAN's structures (with rVV10 in a layered host), with no spin–orbit coupling. Our own script unfolds their bands onto the host's. None of these functionals has the carriers' dynamical screening, which narrows a real doped crystal's gap, and only the hybrid has part of their exchange. The gap's narrowing by carriers missed our check: for Si in β-Ga₂O₃ and Zn in GaAs, HSE06 gave only about 12% of that inferred from measurements, and the meta-GGAs about 5%. For 11 isovalent dopants in tetrahedral hosts and In₂O₃, HSE06's change of gap, with the lattice free, always had the measured sign, and a median error of 0.02 eV, or 18% (15 to 34% in the meta-GGAs). It missed our check on the differences between one host's dopants. The array's shape matters. For 147 dopants in two shapes of cell, scaled to one concentration, r²SCAN's change of gap differed by a median of 0.012 eV (28% of it), and for one in ten by over 0.04 eV, or more than its own size. The edges are the host's own, at Γ and at R, and each is the mean of any states that the dopant splits, at one k-point of the cell. Its own states, a split-off one or another valley may lie further into the gap. To that is added the undoped host's change of gap, in r²SCAN, under the strain that would free the doped cell."], "members": [{"member": "1.56% of the As sites (3.4×10²⁰ cm⁻³)", "r²SCAN": -0.057, "TASK": -0.065, "LAK": -0.062}, {"member": "3.12% of the As sites (6.8×10²⁰ cm⁻³)", "HSE06": -0.096, "r²SCAN": -0.064, "TASK": -0.075, "LAK": -0.072}, {"member": "6.25% of the As sites (1.4×10²¹ cm⁻³)", "HSE06": -0.115, "r²SCAN": -0.09, "TASK": -0.105, "LAK": -0.099}], "agreement": {"margin": 0.01, "all methods": {"on_each_member's_sign": {"agree": 3, "disagree": 0}, "on_each_pair's_order": {"agree": 2, "disagree": 0, "too_close_to_tell": 1}}, "TASK against r²SCAN": {"on_each_member's_sign": {"agree": 3, "disagree": 0}, "on_each_pair's_order": {"agree": 2, "disagree": 0, "too_close_to_tell": 1}, "mean_difference": -0.0113, "mean_absolute_difference_as_percent_of_the_mean_size": 16.1, "mean_absolute_difference_in_changes_between_members_as_percent_of_their_mean_size": 21.2}, "LAK against r²SCAN": {"on_each_member's_sign": {"agree": 3, "disagree": 0}, "on_each_pair's_order": {"agree": 2, "disagree": 0, "too_close_to_tell": 1}, "mean_difference": -0.00733, "mean_absolute_difference_as_percent_of_the_mean_size": 10.4, "mean_absolute_difference_in_changes_between_members_as_percent_of_their_mean_size": 12.1}, "HSE06 against r²SCAN": {"on_each_member's_sign": {"agree": 2, "disagree": 0}, "on_each_pair's_order": {"agree": 1, "disagree": 0}, "mean_difference": -0.0285, "mean_absolute_difference_as_percent_of_the_mean_size": 37.0, "mean_absolute_difference_in_changes_between_members_as_percent_of_their_mean_size": 26.9}}}, {"quantity": "the Fermi level's depth into the valence band, in eV", "methods_and_checks": ["Plane-wave PAW calculations in VASP 6.6.1 (our patched build) of ordered supercells with the undoped lattice, on r²SCAN's structures (with rVV10 in a layered host), with no spin–orbit coupling. Our own script unfolds their bands onto the host's. The rise of the absorption edge, or of the Fermi level over the valence edge, missed our check: for 10 donors in oxides and GaN, HSE06's was always above the measured one, by a median of 0.24 eV, or 82%, and the meta-GGAs' by 0.23 to 0.29 eV. It had the right order in 39 of the 41 pairs of one lab's samples that differ by over 0.05 eV. Between two shapes of cell, for 120 donors and acceptors in r²SCAN, the dopant's effect on the Fermi level differed by a median of 0.006 eV (2% of its depth), and for one in ten by over 0.04 eV (9%). Its effect on the mass differed by under 4% of the mass for nine in ten."], "members": [{"member": "1.56% of the As sites (3.4×10²⁰ cm⁻³)", "r²SCAN": 0.117, "TASK": 0.12, "LAK": 0.115}, {"member": "3.12% of the As sites (6.8×10²⁰ cm⁻³)", "HSE06": 0.186, "r²SCAN": 0.173, "TASK": 0.176, "LAK": 0.171}, {"member": "6.25% of the As sites (1.4×10²¹ cm⁻³)", "HSE06": 0.242, "r²SCAN": 0.234, "TASK": 0.236, "LAK": 0.232}], "agreement": {"margin": 0.03, "all methods": {"on_each_member's_sign": {"agree": 3, "disagree": 0}, "on_each_pair's_order": {"agree": 3, "disagree": 0}}, "TASK against r²SCAN": {"on_each_member's_sign": {"agree": 3, "disagree": 0}, "on_each_pair's_order": {"agree": 3, "disagree": 0}, "mean_difference": 0.00267, "mean_absolute_difference_as_percent_of_the_mean_size": 1.5, "mean_absolute_difference_in_changes_between_members_as_percent_of_their_mean_size": 0.9}, "LAK against r²SCAN": {"on_each_member's_sign": {"agree": 3, "disagree": 0}, "on_each_pair's_order": {"agree": 3, "disagree": 0}, "mean_difference": -0.002, "mean_absolute_difference_as_percent_of_the_mean_size": 1.1, "mean_absolute_difference_in_changes_between_members_as_percent_of_their_mean_size": 0.0}, "HSE06 against r²SCAN": {"on_each_member's_sign": {"agree": 2, "disagree": 0}, "on_each_pair's_order": {"agree": 1, "disagree": 0}, "mean_difference": 0.0105, "mean_absolute_difference_as_percent_of_the_mean_size": 5.2, "mean_absolute_difference_in_changes_between_members_as_percent_of_their_mean_size": 8.2}}}, {"quantity": "the holes' optical mass, in free electron masses", "methods_and_checks": ["Plane-wave PAW calculations in VASP 6.6.1 (our patched build) of ordered supercells with the undoped lattice, on r²SCAN's structures (with rVV10 in a layered host), with no spin–orbit coupling. Our own script unfolds their bands onto the host's. The masses missed our check against measured plasma energies: for 10 pairs of host and dopant, HSE06's median error was 32%, and the meta-GGAs' 19 to 34%. In HSE06, Mo in In₂O₃ got no mass, and counts as a miss. P in Ge was within 1%, Sn in In₂O₃ about 10% too light, C in GaAs 45% too heavy, and Nb in SrTiO₃ 65% too light. Two labs' masses for Al in ZnO themselves differ by a factor of 1.8. Between two shapes of cell, for 120 donors and acceptors in r²SCAN, the dopant's effect on the Fermi level differed by a median of 0.006 eV (2% of its depth), and for one in ten by over 0.04 eV (9%). Its effect on the mass differed by under 4% of the mass for nine in ten."], "members": [{"member": "1.56% of the As sites (3.4×10²⁰ cm⁻³)", "r²SCAN": 0.488, "TASK": 0.489, "LAK": 0.509}, {"member": "3.12% of the As sites (6.8×10²⁰ cm⁻³)", "HSE06": 0.481, "r²SCAN": 0.499, "TASK": 0.498, "LAK": 0.516}, {"member": "6.25% of the As sites (1.4×10²¹ cm⁻³)", "HSE06": 0.477, "r²SCAN": 0.498, "TASK": 0.49, "LAK": 0.514}], "agreement": {"margin": 0.04, "all methods": {"on_each_member's_sign": {"agree": 3, "disagree": 0}, "on_each_pair's_order": {"agree": 0, "disagree": 0, "too_close_to_tell": 3}}, "TASK against r²SCAN": {"on_each_member's_sign": {"agree": 3, "disagree": 0}, "on_each_pair's_order": {"agree": 0, "disagree": 0, "too_close_to_tell": 3}, "mean_difference": -0.00267, "mean_absolute_difference_as_percent_of_the_mean_size": 0.7, "mean_absolute_difference_in_changes_between_members_as_percent_of_their_mean_size": null}, "LAK against r²SCAN": {"on_each_member's_sign": {"agree": 3, "disagree": 0}, "on_each_pair's_order": {"agree": 0, "disagree": 0, "too_close_to_tell": 3}, "mean_difference": 0.018, "mean_absolute_difference_as_percent_of_the_mean_size": 3.6, "mean_absolute_difference_in_changes_between_members_as_percent_of_their_mean_size": null}, "HSE06 against r²SCAN": {"on_each_member's_sign": {"agree": 2, "disagree": 0}, "on_each_pair's_order": {"agree": 0, "disagree": 0, "too_close_to_tell": 1}, "mean_difference": -0.0195, "mean_absolute_difference_as_percent_of_the_mean_size": 3.9, "mean_absolute_difference_in_changes_between_members_as_percent_of_their_mean_size": null}}}, {"quantity": "the holes' optical mass over that of the undoped host's rigid bands with as many, less one, in %", "methods_and_checks": ["Plane-wave PAW calculations in VASP 6.6.1 (our patched build) of ordered supercells with the undoped lattice, on r²SCAN's structures (with rVV10 in a layered host), with no spin–orbit coupling. Our own script unfolds their bands onto the host's. Between two shapes of cell, for 120 donors and acceptors in r²SCAN, the dopant's effect on the Fermi level differed by a median of 0.006 eV (2% of its depth), and for one in ten by over 0.04 eV (9%). Its effect on the mass differed by under 4% of the mass for nine in ten."], "members": [{"member": "1.56% of the As sites (3.4×10²⁰ cm⁻³)", "r²SCAN": 6.0, "TASK": 7.0, "LAK": 7.0}, {"member": "3.12% of the As sites (6.8×10²⁰ cm⁻³)", "HSE06": 3.0, "r²SCAN": 4.0, "TASK": 5.0, "LAK": 5.0}, {"member": "6.25% of the As sites (1.4×10²¹ cm⁻³)", "HSE06": -3.0, "r²SCAN": -2.0, "TASK": -2.0, "LAK": -2.0}], "agreement": {"margin": 8.0, "all methods": {"on_each_member's_sign": {"agree": 0, "disagree": 0, "too_close_to_tell": 3}, "on_each_pair's_order": {"agree": 0, "disagree": 0, "too_close_to_tell": 3}}, "TASK against r²SCAN": {"on_each_member's_sign": {"agree": 0, "disagree": 0, "too_close_to_tell": 3}, "on_each_pair's_order": {"agree": 0, "disagree": 0, "too_close_to_tell": 3}, "mean_difference": 0.667, "mean_absolute_difference_as_percent_of_the_mean_size": null, "mean_absolute_difference_in_changes_between_members_as_percent_of_their_mean_size": null}, "LAK against r²SCAN": {"on_each_member's_sign": {"agree": 0, "disagree": 0, "too_close_to_tell": 3}, "on_each_pair's_order": {"agree": 0, "disagree": 0, "too_close_to_tell": 3}, "mean_difference": 0.667, "mean_absolute_difference_as_percent_of_the_mean_size": null, "mean_absolute_difference_in_changes_between_members_as_percent_of_their_mean_size": null}, "HSE06 against r²SCAN": {"on_each_member's_sign": {"agree": 0, "disagree": 0, "too_close_to_tell": 2}, "on_each_pair's_order": {"agree": 0, "disagree": 0, "too_close_to_tell": 1}, "mean_difference": -1.0, "mean_absolute_difference_as_percent_of_the_mean_size": null, "mean_absolute_difference_in_changes_between_members_as_percent_of_their_mean_size": null}}}, {"quantity": "the lattice's mean linear strain over the dopants' density, in Å³", "methods_and_checks": ["r²SCAN in VASP 6.6.1 (our patched build): the stress of an ordered supercell, relaxed at the undoped lattice, over the host's stiffness. Against measured lattices, for 17 dopants in Si, Ge, diamond, GaAs, GaSb and two oxides, the median error in the strain over the dopants' density was 0.25 Å³, or 9%, with every sign right, which passed our check. In those oxides, Nb's in SrTiO₃ was 1% too large, and Sn's in In₂O₃ 37% too small. It has no layered host."], "members": [{"member": "1.56% of the As sites (3.4×10²⁰ cm⁻³)", "r²SCAN": 0.17}, {"member": "3.12% of the As sites (6.8×10²⁰ cm⁻³)", "r²SCAN": 0.15}, {"member": "6.25% of the As sites (1.4×10²¹ cm⁻³)", "r²SCAN": 0.08}]}]}